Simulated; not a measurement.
{"formula": "Y4Ag3Au", "space_group": "P4/mmm", "property": "orbital make-up of the electronic states", "method": {"name": "r²SCAN, with Löwdin's projections of the states", "program": "our DFT code", "known_error": "In our tests on 61 crystals, our DFT code and VASP agreed within 0.05 eV on a centre and 1 point on a share nine times in ten, but another choice of orbitals often changes a share by 10 to 60% of itself, and typically moves a centre by 0.1 eV, or by 0.3 for an early metal's d and 0.7 for a metal's p."}, "notes": ["Our DFT code projects the states on free atoms' orbitals, made orthogonal by Löwdin's method, and our own script averages over energy, so counts and shares are approximate.", "A shell's centre is the mean energy of the middle 80% of its filled states, over all its element's atoms, and its marks are the means around their 10% and 90% points. Its count includes its share of the bonds, so a formally empty shell has one too.", "Energies are from the Fermi level, and states are counted down to −12 eV, or −17 for Y 4d. A shell may have gaps between its marks, so its centre is a mean and needn't be a level. Weight in a distant band can pull a mark far out, and the centre too.", "Densities of states are of both spins, and are converged to about 5%, except beside narrow peaks and in dips. Those at the Fermi level are averaged over about 0.1 eV, so beside a steep edge they take in its tail.", "The rest of the states lies in shells that aren't named, such as most elements' outer s, or in no orbital, as between the atoms. Most metals' empty p shells aren't projected on, so their neighbours' counts and shares take in part of that weight.", "The d shell of Y is wide enough to take in part of the neighbours' states, so its weight in the filled states and at the Fermi level can be too high.", "These states are calculated without spin–orbit coupling, which would split Au 5d."], "structure": {"cell": {"a": 3.614, "c": 14.469}, "sites": [["Y", "2g", 0, 0, 0.126], ["Y", "2g", 0, 0, 0.3786], ["Ag", "1c", 0.5, 0.5, 0], ["Ag", "2h", 0.5, 0.5, 0.2504], ["Au", "1d", 0.5, 0.5, 0.5]], "relaxed_in": "r²SCAN", "starting_structure": "a calculated one from the Alexandria database"}, "values": {"filled_shells": {"Y 4d": {"electrons_per_atom": 2.1, "centre_eV": -2.08, "lower_mark_eV": -5.4, "upper_mark_eV": -0.3}, "Ag 4d": {"electrons_per_atom": 9.7, "centre_eV": -5.22, "lower_mark_eV": -5.6, "upper_mark_eV": -4.7}, "Au 5d": {"electrons_per_atom": 9.6, "centre_eV": -5.07, "lower_mark_eV": -5.6, "upper_mark_eV": -4.2}}, "states_at_the_fermi_level_per_eV_per_atom": 0.54, "mean_states_per_eV_per_atom_in_ranges_from_the_fermi_level": {"−1.5 to 0 eV": 0.58, "−0.3 to 0 eV": 0.58, "0 to 0.3 eV": 0.57, "0 to 1.5 eV": 0.82}, "shares_at_the_fermi_level_percent": {"Y 4d": 67, "Ag 4d": 4, "Au 5d": 2, "the rest": 28}, "states_at_the_fermi_level_per_eV_per_atom_of_its_element": {"Y 4d": 0.73, "Ag 4d": 0.055, "Au 5d": 0.068}}, "ground_state": {"method": "r²SCAN", "program": "our DFT code", "energy_above_hull_meV_per_atom": 6, "magnetic_order": "none"}, "notes_on_the_results": {"notes": ["Within 1.5 eV of the Fermi level the density of states, per eV and atom and averaged over about 0.1 eV, is highest (1.74) at +0.70 eV. It stays above half of that from +0.38 to +0.88 eV. Within 1.5 eV of the Fermi level it is lowest (0.092) at +1.10 eV."]}, "run_times": {"this_property": ["Our DFT code, r²SCAN single point with density of states (8 atoms, 300 k-points, 1,620-point k-mesh for the density of states): 12 s on 16 vCPUs (AMD EPYC)."]}}